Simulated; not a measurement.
{"conductor": "Rh (fcc)", "grain_boundary": "asymmetric 52.2° boundary (3 -4 0)/(2 -11 10) (Σ75)", "guest": "O", "series": ["One O atom in each repeat of the asymmetric 52.2° boundary (3 -4 0)/(2 -11 10) (Σ75) of Rh (fcc)"], "method_of_the_energies": "Plane-wave PAW DFT in our DFT code, at 0 K, without vibrations or spin–orbit coupling. The periodic cell has 236 atoms, and two boundaries about 15 Å apart, which an inversion makes alike. r²SCAN relaxed its atoms (to 0.015 eV/Å, on a coarser mesh, and without the program's test for saddles) and its third vector. The energies are single points on a mesh of 20 k-points in the whole zone, in a single layer along the normal, with a Gaussian smearing of 0.15 eV extrapolated to none, and with the search for lower electronic states on. Those in PBEsol and RPBE are on r²SCAN's structures, scaled evenly to each method's own bulk volume. The plane waves fade out smoothly around 540 eV in r²SCAN, 510 eV in PBEsol and 510 eV in RPBE. The segregation energy is the cost of moving the guest to the boundary from the perfect crystal, so a negative one favours the boundary. In the perfect crystal the guest has the lowest of 3 forms that r²SCAN relaxed, in holes that a learned potential proposed or in an atom's place. That cell is fixed, and has 144 sites and 72 k-points. Any of the host's atoms that are gained or lost count at the bulk's energy. The clean boundary has the same cutoffs and k-points.", "method_of_the_resistance": "Landauer transmission at zero bias between two semi-infinite perfect crystals, from plane-wave PAW DFT in our DFT code, in r²SCAN, PBEsol and LAK (the meta-GGA of Lebeda, Aschebrock and Kümmel), all on one structure. The junction's potential comes from a slab of 353 atoms, with about 15 Å or more of each crystal, k-points that span 38 Å or more, a Gaussian smearing of 0.1 eV and no search for lower electronic states. Each crystal's potential comes from a bulk run of its own. The plane waves fade out smoothly around 540 eV in r²SCAN, 510 eV in PBEsol and 570 eV in LAK. The conductance per area, G, is averaged over the electrons' energies at 300 K, with the atoms at rest, and is summed over 52 inequivalent k-points in r²SCAN, on a fixed mesh of 10×10. With G₁ and G₂ the perfect crystals' ballistic conductances, the specific resistance is 1/G − (1/G₁ + 1/G₂)/2, a formula that takes the arriving electrons' directions to be randomised. 1 fΩ m² is 10⁻¹⁵ Ω m². The junction is one boundary of the periodic cell, cut midway to the next on each side, and not relaxed again. The program's second, refined self-consistent run was left out.", "structure_found_by": "The clean boundary is the lowest that r²SCAN relaxed after a search on learned potentials. The learned potential PET-MAD relaxed one O atom in each of 190 of the boundary's holes, which gave 164 unlike sites that lie within 4 Å of its plane and beside a disturbed atom. This series takes that potential's three lowest, and others spread evenly over its ranks. This one was number 148 from the lowest, and r²SCAN relaxed it, with no annealing. The guests repeat with the cell.", "tests": "For three lone O and C atoms at such boundaries in Ru and Cu, finer meshes at the boundary changed the segregation energy by at most 0.025 eV (2.5%). A finer sum over k-points, with 15 Å of each crystal in place of 11, changed the added resistance by at most 3% of itself. Thicker grains weren't tested with a guest. Without one, grains about 1.7 times as thick changed the resistance by 7% in MoSi2, by 4% in Cu and by under 2% in seven other conductors. On 15 ordered grain boundaries in 11 conductors, 25 Å of each crystal in the slab changed the resistance by at most 0.5%. As a second code, SIESTA with TBtrans repeated 21 of our smaller general boundaries and faults in PBEsol, on the same structures and by the same formula. Of those, 9 had guests, and all were drawn at random. Our DFT code's whole resistance differed from SIESTA's by a median 0.9%, and by at most 19%.", "lab_check": "We found no usable measurement of what a known amount of an impurity adds to a boundary's resistance. On elemental metals' clean boundaries this method missed its lab check, as in earlier studies, since real polycrystals resisted up to several times as much. These energies haven't been compared with measurements.", "geometry": {"chosen": "At random, from the boundaries with unlike planes on the two sides that fit a small periodic cell, are turned by over 15° and lie over 10° from a symmetric one, leaving out those near Σ3 to Σ11. It stands for a general boundary, but isn't a draw from a real film's.", "lower grain": {"plane": "(3 -4 0)", "along_x": "[4 3 1]"}, "upper grain": {"plane": "(2 -11 10)", "along_x": "[5 0 -1]"}, "disorientation_deg": 52.2, "that_smallest_equivalent_rotation's_axis_from_the_boundary's_normal_deg": 90, "sigma": 75, "largest_strain_of_either_grain_in_the_plane_percent": 0.0, "r²SCAN_lattice_constants_A": [3.801, 3.801, 3.801]}, "guests_per_nm2": 0.92, "segregation_energy_eV": {"r²SCAN": -0.06, "PBEsol": -0.12, "RPBE": -0.07}, "resistance": {"r²SCAN": {"specific_resistance_fOhm_m2": 0.452, "conductance_per_fOhm_m2": 1.135, "perfect_crystal's_ballistic_conductance_per_fOhm_m2": {"lower grain": 2.34, "upper grain": 2.32}, "percent_of_channels_reflected": {"lower grain": 51.5, "upper grain": 51.0}, "percent_that_must_reflect_for_want_of_a_channel_at_the_same_wavevector_of_this_cell": {"lower grain": 3.0, "upper grain": 2.0}, "change_in_the_resistance_on_every_other_k_point_percent": 0.3}, "PBEsol": {"specific_resistance_fOhm_m2": 0.459, "conductance_per_fOhm_m2": 1.122, "perfect_crystal's_ballistic_conductance_per_fOhm_m2": {"lower grain": 2.33, "upper grain": 2.3}, "percent_of_channels_reflected": {"lower grain": 51.8, "upper grain": 51.2}, "percent_that_must_reflect_for_want_of_a_channel_at_the_same_wavevector_of_this_cell": {"lower grain": 3.0, "upper grain": 2.0}, "change_in_the_resistance_on_every_other_k_point_percent": 0.5}, "LAK": {"specific_resistance_fOhm_m2": 0.443, "conductance_per_fOhm_m2": 1.149, "perfect_crystal's_ballistic_conductance_per_fOhm_m2": {"lower grain": 2.35, "upper grain": 2.33}, "percent_of_channels_reflected": {"lower grain": 51.2, "upper grain": 50.7}, "percent_that_must_reflect_for_want_of_a_channel_at_the_same_wavevector_of_this_cell": {"lower grain": 3.0, "upper grain": 2.0}, "change_in_the_resistance_on_every_other_k_point_percent": 0.0}}, "its_range_across_methods_as_percent_of_their_mean": 3.4, "resistivity_that_one_such_boundary_across_a_line_every_10_nm_would_add_uOhm_cm": {"r²SCAN": 4.52, "PBEsol": 4.59, "LAK": 4.43}, "the_clean_boundary": {"r²SCAN_energy_J_m2": 1.53, "specific_resistance_fOhm_m2": {"r²SCAN": 0.414, "PBEsol": 0.423, "LAK": 0.403}}, "added_resistance": {"fOhm_m2": {"r²SCAN": 0.038, "PBEsol": 0.035, "LAK": 0.041}, "as_percent_of_the_clean": {"r²SCAN": 9.2, "PBEsol": 8.3, "LAK": 10.1}, "agreement": "Every method has the resistance rise.", "fOhm_m2_on_every_other_k_point": {"r²SCAN": 0.038, "PBEsol": 0.035, "LAK": 0.04}}, "the_boundary": {"about": "In r²SCAN, against the perfect crystal with as many atoms. An atom is disturbed if its dozen or so nearest neighbours lie, as a root mean square, over 0.27 Å from their places on either side. Those counts, the distances and the holes are of the host's atoms alone. A guest's neighbours reach to 1.25 times its shortest bond to another element, allowing for the atoms' sizes.", "guests": [{"height_over_the_boundary's_plane_A": -2.3, "neighbours_A": [["Rh", 1.98], ["Rh", 2.0], ["Rh", 2.11], ["Rh", 2.13]], "Voronoi_volume_A3": 10.7, "Bader_charge_e": -0.89}], "the_guest_in_the_bulk": {"sort": "an added atom", "neighbours_A": [["Rh", 1.91], ["Rh", 1.91], ["Rh", 1.91], ["Rh", 1.91]], "Voronoi_volume_A3": 10.2, "Bader_charge_e": -0.87}, "farthest_that_a_host_atom_moved_A": 1.0, "with_the_guests": {"repeat's_area_A2": 108.3, "excess_volume_A3_per_A2": 0.38, "disturbed_atoms_per_nm2": 39.7, "thickness_of_their_layer_A": 8.0, "change_in_pairs_within_3.24_A_per_nm2": {"Rh–Rh": -28.6}, "shortest_distances_A": {"Rh–Rh": {"here": 2.44, "in_the_bulk": 2.69}}, "roomiest_hole's_distance_to_its_atoms_A": {"here": 2.12, "in_the_bulk": 1.9}}, "clean": {"repeat's_area_A2": 108.3, "excess_volume_A3_per_A2": 0.29, "disturbed_atoms_per_nm2": 36.0, "thickness_of_their_layer_A": 7.5, "change_in_pairs_within_3.24_A_per_nm2": {"Rh–Rh": -22.2}, "shortest_distances_A": {"Rh–Rh": {"here": 2.46, "in_the_bulk": 2.69}}, "roomiest_hole's_distance_to_its_atoms_A": {"here": 2.19, "in_the_bulk": 1.9}}}, "structure": {"repeat_in_the_plane_A": [[9.6897, 0.0, 0.0], [2.2361, 11.1804, 0.0]], "lower_crystal": {"fills_the_heights_below_A": 0.0, "vectors_A": [[0.7454, 3.7268, 0.0], [-8.9443, 3.7268, 0.0], [-2.6088, 0.5218, 0.3801]], "atoms_A": [["Rh", 6.895, 3.466, -0.19]]}, "atoms_between_A": [["Rh", 5.025, 7.7, 0.187], ["Rh", 3.541, 0.263, 0.194], ["Rh", 4.295, 3.995, 0.196], ["Rh", 2.425, 8.225, 0.563], ["Rh", 0.937, 0.786, 0.578], ["Rh", 1.677, 4.514, 0.581], ["Rh", 9.492, 8.75, 0.922], ["Rh", 8.018, 1.294, 0.944], ["Rh", 8.763, 5.044, 0.959], ["Rh", 5.405, 1.826, 1.327], ["Rh", 6.878, 9.277, 1.328], ["Rh", 6.153, 5.558, 1.367], ["Rh", 4.281, 9.803, 1.708], ["Rh", 2.798, 2.361, 1.713], ["Rh", 3.539, 6.064, 1.717], ["Rh", 11.365, 10.296, 2.07], ["Rh", 10.628, 6.606, 2.091], ["Rh", 9.874, 2.876, 2.093], ["Rh", 7.27, 3.383, 2.441], ["Rh", 8.747, 10.834, 2.447], ["Rh", 8.008, 7.148, 2.464], ["Rh", 3.904, 0.202, 2.837], ["Rh", 5.387, 7.63, 2.853], ["Rh", 4.659, 3.916, 2.856], ["Rh", 2.81, 8.166, 3.226], ["Rh", 1.308, 0.72, 3.241], ["Rh", 2.045, 4.426, 3.256], ["Rh", 8.368, 1.219, 3.574], ["Rh", 9.895, 8.696, 3.587], ["Rh", 9.149, 4.981, 3.59], ["Rh", 7.226, 9.216, 3.982], ["Rh", 5.768, 1.746, 3.99], ["Rh", 6.549, 5.501, 4.032], ["Rh", 4.656, 9.765, 4.357], ["Rh", 3.154, 2.283, 4.379], ["Rh", 3.907, 5.969, 4.394], ["Rh", 1.337, 6.515, 4.743], ["Rh", 2.082, 10.253, 4.744], ["Rh", 0.543, 2.767, 4.754], ["Rh", 9.091, 10.76, 5.072], ["Rh", 8.429, 7.14, 5.096], ["Rh", 7.625, 3.223, 5.119], ["Rh", 4.282, 0.19, 5.496], ["Rh", 4.949, 3.764, 5.507], ["Rh", 5.752, 7.554, 5.548], ["Rh", 3.189, 8.094, 5.874], ["O", 7.331, 5.023, 5.936], ["Rh", 1.696, 0.727, 5.989], ["Rh", 2.302, 4.253, 6.024], ["Rh", 8.726, 1.056, 6.176], ["Rh", 10.319, 8.611, 6.217], ["Rh", 9.435, 4.962, 6.277], ["Rh", 7.61, 9.187, 6.628], ["Rh", 6.186, 1.766, 6.796], ["Rh", 5.074, 9.711, 6.911], ["Rh", 4.145, 5.794, 7.038], ["Rh", 10.152, 2.747, 7.393], ["Rh", 1.678, 6.484, 7.403], ["Rh", 6.61, 5.982, 7.515], ["Rh", 2.522, 10.314, 7.578], ["Rh", 9.523, 10.534, 7.624], ["Rh", 8.832, 7.1, 7.748], ["Rh", 4.012, 3.25, 7.845], ["Rh", 4.306, 0.494, 8.062], ["Rh", 7.846, 3.9, 8.327], ["Rh", 3.779, 7.922, 8.417], ["Rh", 6.365, 8.204, 8.648], ["Rh", 8.152, 1.402, 8.66], ["Rh", 10.796, 8.542, 8.81], ["Rh", 1.805, 4.457, 8.892], ["Rh", 2.153, 1.739, 8.974], ["Rh", 4.648, 10.314, 9.329], ["Rh", 5.384, 5.024, 9.399], ["Rh", 5.83, 2.363, 9.473], ["Rh", 8.396, 10.948, 9.794], ["Rh", 9.195, 5.61, 9.867], ["Rh", 8.636, 8.317, 9.987], ["Rh", 9.633, 2.977, 10.034], ["Rh", 0.225, 0.266, 10.173], ["Rh", 3.233, 6.2, 10.374], ["Rh", 3.6, 3.475, 10.508], ["Rh", 2.87, 8.865, 10.557], ["Rh", 3.959, 0.832, 10.722], ["Rh", 6.853, 6.704, 10.88], ["Rh", 6.527, 9.386, 10.944], ["Rh", 7.316, 4.065, 10.992], ["Rh", 7.713, 1.393, 11.23], ["Rh", 10.276, 9.902, 11.326], ["Rh", 10.646, 7.278, 11.399], ["Rh", 1.373, 4.639, 11.517], ["Rh", 1.733, 1.924, 11.689], ["Rh", 4.332, 10.479, 11.942], ["Rh", 4.695, 7.806, 12.014], ["Rh", 5.055, 5.151, 12.021], ["Rh", 5.457, 2.493, 12.184], ["Rh", 8.073, 11.008, 12.401], ["Rh", 8.793, 5.706, 12.524], ["Rh", 8.406, 8.354, 12.551], ["Rh", 9.176, 3.043, 12.685], ["Rh", 9.535, 0.372, 12.867], ["Rh", 2.825, 6.253, 13.069], ["Rh", 2.465, 8.909, 13.078], ["Rh", 3.199, 3.575, 13.187], ["Rh", 3.595, 0.935, 13.391], ["Rh", 6.196, 9.451, 13.56], ["Rh", 6.558, 6.78, 13.603], ["Rh", 6.927, 4.137, 13.691], ["Rh", 7.307, 1.474, 13.871], ["Rh", 9.915, 9.994, 14.039], ["Rh", 10.285, 7.339, 14.128], ["Rh", 0.962, 4.682, 14.188], ["Rh", 1.344, 2.018, 14.352], ["Rh", 3.959, 10.547, 14.562], ["Rh", 4.329, 7.884, 14.668], ["Rh", 4.7, 5.22, 14.695], ["Rh", 5.08, 2.573, 14.869], ["Rh", 7.687, 11.094, 15.056], ["Rh", 8.048, 8.436, 15.183]], "upper_crystal": {"fills_the_heights_above_A": 15.197, "vectors_A": [[9.6897, 0.0, 0.0], [2.2361, 11.1804, 0.0], [0.3727, -2.6585, 0.1267]], "atoms_A": [["Rh", 8.428, 5.773, 15.261]]}}, "run_times": ["relaxations of the guest in the boundary's holes, on the learned potential PET-MAD (236 atoms): 959 s on 32 vCPUs (AMD EPYC).", "r²SCAN relaxation of the boundary with its guest, in our DFT code (236 atoms): 294 s on 32 vCPUs (AMD EPYC).", "r²SCAN single points of the grains' perfect crystals, in our DFT code, 2 runs (1 atoms): 9 to 11 s each on one H200.", "r²SCAN relaxation of the clean boundary, in our DFT code (234 atoms): 13 s on one H200.", "relaxations of the guest in the perfect crystal's holes, on the learned potential PET-MAD (145 atoms): 76 s on 32 vCPUs (AMD EPYC).", "r²SCAN relaxation of the guest in the perfect crystal, in our DFT code, 3 runs (144 to 145 atoms): 12 to 27 s each on one H200.", "r²SCAN single point of the perfect supercell, in our DFT code, 2 runs (144 atoms): 12 to 71 s each on one H200.", "r²SCAN single point of the guest in the perfect crystal, in our DFT code (145 atoms): 108 s on one H200.", "PBEsol relaxation of the bulk, in our DFT code (1 atoms): 6 s on 16 vCPUs (AMD EPYC).", "PBEsol single point of the guest in the perfect crystal, in our DFT code (145 atoms): 65 s on one H200.", "PBEsol single point of the perfect supercell, in our DFT code (144 atoms): 40 s on one H200.", "RPBE relaxation of the bulk, in our DFT code (1 atoms): 6 s on 16 vCPUs (AMD EPYC).", "RPBE single point of the guest in the perfect crystal, in our DFT code (145 atoms): 72 s on one H200.", "RPBE single point of the perfect supercell, in our DFT code (144 atoms): 49 s on one H200.", "r²SCAN single point of the bicrystal with its guests, in our DFT code (236 atoms): 104 s on one H100.", "PBEsol single point of the bicrystal with its guests, in our DFT code (236 atoms): 58 s on one H100.", "PBEsol single points of the grains' perfect crystals, in our DFT code (1 atoms): 9 s on one H200.", "RPBE single point of the bicrystal with its guests, in our DFT code (236 atoms): 67 s on one H100.", "RPBE single points of the grains' perfect crystals, in our DFT code (1 atoms): 26 s on one H200.", "r²SCAN single point of the bicrystal, in our DFT code (234 atoms): 86 s on one H200.", "PBEsol single point of the bicrystal, in our DFT code (234 atoms): 45 s on one H200.", "RPBE single point of the bicrystal, in our DFT code (234 atoms): 47 s on one H200.", "r²SCAN transmission in our DFT code (353 atoms): 366 s on one H100.", "PBEsol transmission in our DFT code (353 atoms): 346 s on one H100.", "LAK transmission in our DFT code (353 atoms): 420 s on one H100.", "r²SCAN transmission in our DFT code (352 atoms): 348 s on one H200.", "PBEsol transmission in our DFT code (352 atoms): 301 s on one H200.", "LAK transmission in our DFT code (352 atoms): 393 s on one H200.", "r²SCAN relaxation of the boundary with its guests taken out again, in our DFT code (234 atoms): 247 s on 32 vCPUs (AMD EPYC)."]}